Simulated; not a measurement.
{"formula": "SrCa2F7", "space_group": "C2/m", "property": "magnetocrystalline anisotropy and orbital moments", "method": {"name": "r²SCAN with spin–orbit coupling, by second variation with a local stand-in for r²SCAN's exchange–correlation kernel in the spins' response", "program": "dft", "known_error": "Our tests hardly cover such a crystal, and so don't give its error."}, "notes": ["These values belong to the calculated collinear order, which may well not be the real one, and another order would have others.", "Orbital moments are means over a site's atoms, within atomic spheres, in second variation, and positive where parallel to the atom's spin.", "The finest k-mesh has 288 points, with 163 empty bands and a smearing of 0.05 eV.", "The remaining notes are on the crystal's structure and ground state.", "Where the moments lie on non-metals, the gap in r²SCAN can be far narrower than a hybrid functional's.", "r²SCAN can choose the wrong magnetic order, or give one to a crystal that really has none."], "caution": "Some of these results are doubtful; see the notes after them.", "structure": {"cell": {"a": 6.816, "b": 3.944, "c": 10.935, "beta": 93.51}, "sites": [["Sr", "2a", 0, 0, 0], ["Ca", "4i", 0.3635, 0, 0.2996], ["F", "2d", 0, 0.5, 0.5], ["F", "4i", 0.022, 0, 0.2304], ["F", "4i", 0.2908, 0, 0.6395], ["F", "4i", 0.3418, 0, 0.084]], "relaxed_in": "r²SCAN", "starting_structure": "a calculated one from the Alexandria database"}, "values": {"anisotropy_constant_MJ_per_m3": 0.015, "anisotropy_energy_meV_per_magnetic_atom": 0.014, "easy_axis": "[1 0 −0.65]", "hard_axis": "[1 0 0.60]", "direction_is_clear_of_the_known_error": false, "orbital_moments_μB": {"spins along [1 0 −0.65]": {"F1": 0.0, "F3": 0.0}, "spins along b": {"F1": 0.005, "F3": 0.002}}}, "ground_state": {"method": "r²SCAN", "program": "dft", "energy_above_hull_meV_per_atom": 70, "magnetic_order": "antiferromagnetic", "kind_of_order_is_decided_in_this_method": false}, "notes_on_the_results": {"notes": ["In the calculated order, spins are opposed in 2/3 of the F1–F1 pairs at 3.94 Å. An element's sites are numbered as they come in the structure. The real crystal's pattern can be another.", "These values may be far off, even in sign, since it is an insulator in which F's moment isn't that of a d shell.", "Spin–orbit coupling is added to the collinear state by second variation. In r²SCAN the spin moments within atomic spheres are F1 ±0.55, F3 ±0.22 μB. Without spin–orbit coupling, and on a rough k-mesh, the gap is about 1.7 eV.", "The easiest direction comes out as [1 0 −0.65]. Spins along b cost 0.0137 meV per magnetic atom more, and along [1 0 0.60], the hardest, 0.0175. The barrier between the first two is K = 0.0149 MJ/m³. K is less than semilocal functionals usually miss by in an insulator, so which direction is easier isn't settled.", "In meV per magnetic atom, the energy along b less that along [1 0 −0.65] is made of +0.0094 from spin–orbit coupling in second variation and +0.0042 from the dipolar fields of every atom's moment, an anion's too (without a sample's shape). Half the change in each element's spin–orbit energy is Sr +0.0000, Ca +0.0000, F +0.0095. That splits what two elements cause together equally between them, and would add up to the first part if second order were exact.", "The anisotropy is for 0 K, and includes the dipolar energy. We haven't tested the orbital moments against measurements. The anisotropy belongs to the distorted crystal, and can be quite different in space group R-3m, with which the relaxation began.", "The remaining notes are on the crystal's structure and ground state.", "The crystal's relaxation began in space group R-3m with 10 atoms in the primitive cell, and didn't keep that symmetry.", "The magnetic order is undecided, since the lowest states are too close to rank with confidence.", "The gap depends on the order: in r²SCAN and on the same k-points, another state, with a net moment of 1.0 μB per formula unit, has a gap that is 0.16 eV narrower.", "Against the structure on which the magnetic orders were first compared, the lowest one's relaxation strains the crystal by up to 8.3% and shifts atoms by up to 0.55 Å."]}, "run_times": {"this_property": ["r²SCAN single point with force-theorem magnetic anisotropy, 2 runs (20 atoms, 36 k-points, spin-polarised): 34 s and 2.0 min (288-point k-mesh for the non-self-consistent bands) on 16 vCPUs (Intel Xeon).", "pymatgen, Ewald sums of magnetic dipoles: 2 s on 4 vCPUs (AMD EPYC).", "Together these used 42 vCPU-minutes."]}}